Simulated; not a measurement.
{"formula": "Ca2MgAs2", "space_group": "Cmc2_1", "property": "relaxed structure and formation energy", "method": {"name": "r²SCAN+rVV10", "program": "dft", "known_error": "On compounds with a large volume per atom in our tests, it missed measured formation enthalpies by 0.06 eV per atom and volumes by 1.7% on average. Its competing phases and elements may have used any of our builds. Put on one zero, their energies agreed within 0.13 meV per atom in nine of ten, but about one magnetic run in fifty ended in another state."}, "notes": ["A learned potential took the relaxation's first steps, and DFT finished it. No distortion of lower symmetry was looked for, except any that an order of spins or orbitals brings, so the crystal may be unstable against one.", "The hull is built from a list of measured and predicted phases of these elements, in the same method. Most of those were relaxed by a learned potential and then loosely by DFT, which in a few left the potential's cell as it was.", "A label such as Ca1 counts that element's sites, in the structure's order.", "The formation energy is relative to fcc Ca, hcp Mg and grey As.", "Our list of phases has no other structure of this formula, so none was compared.", "The gap in r²SCAN+rVV10 is typically 20 to 30% too narrow, by our tests."], "structure": {"cell": {"a": 4.284, "b": 16.198, "c": 7.205}, "sites": [["Ca", "4a", 0, 0.0345, 0], ["Ca", "4a", 0, 0.2013, 0.3364], ["Mg", "4a", 0, 0.4022, 0.157], ["As", "4a", 0, 0.1767, 0.7513], ["As", "4a", 0, 0.4383, 0.7918]], "relaxed_in": "r²SCAN+rVV10", "before_relaxation": {"source": "a calculated one, made by putting other elements into a structure from the Materials Project or the Crystallography Open Database and relaxing it with the learned potential PET-OMat", "space_group": "Cmc2_1", "cell": {"a": 4.323, "b": 16.358, "c": 7.234}, "sites": [["Ca", "4a", 0, 0.0341, 0], ["Ca", "4a", 0, 0.2008, 0.3384], ["Mg", "4a", 0, 0.4017, 0.1584], ["As", "4a", 0, 0.1778, 0.7551], ["As", "4a", 0, 0.4382, 0.792]]}}, "values": {"formation_energy_eV_per_atom": -1.268, "energy_above_hull_meV_per_atom": 0, "cohesive_energy_eV_per_atom": 3.74, "band_gap_eV": 1.59, "gap_is_direct": false, "least_direct_gap_eV": 1.84, "density_g_per_cm3": 3.38, "volume_Å3_per_atom": 25.0, "magnetic_order": "none", "dimensions_of_bonding": 3, "is_polar": true, "nearest_neighbours_Å": {"Mg–As": 2.58, "Ca–As": 2.92}, "neighbours": {"Ca1": "5 As (1 at 2.92, 2 at 3.03 and 2 at 3.04 Å) [CaAs₅ square pyramid]", "Ca2": "5 As (2 at 2.98, 1 at 3.02 and 2 at 3.13 Å) [CaAs₅ square pyramid]", "Mg": "4 As (2 at 2.58, 1 at 2.70 and 1 at 2.76 Å) [MgAs₄ tetrahedron, angles 98 to 112°]", "As1": "2 Mg at 2.58 Å (112° apart) and 4 Ca (1 at 2.92, 2 at 2.98 and 1 at 3.02 Å)", "As2": "2 Mg at 2.70 and 2.76 Å and 6 Ca (2 at 3.03, 2 at 3.04 and 2 at 3.13 Å)"}, "shortest_distances_of_other_pairs_Å": {"Ca–Mg": 3.23, "Ca–Ca": 3.63}, "lowest_mixture_of_other_formulas": [{"formula": "Ca3As2", "space_group": "Pnma", "share_of_atoms": 0.5, "formation_energy_eV_per_atom": -1.382, "structure_is_from": "our own calculations"}, {"formula": "CaMg2As2", "space_group": "P-3m1", "share_of_atoms": 0.5, "formation_energy_eV_per_atom": -1.136, "structure_is_from": "the Materials Project"}], "energy_above_that_mixture_meV_per_atom": -9}, "notes_on_the_results": {"notes": ["Through its 5 As, Ca1 shares edges with 6 Ca and 4 Mg, and corners with 11 Ca (Ca–As–Ca 113 to 143°) and 2 Mg. Through its 5 As, Ca2 shares edges with 4 Ca and 3 Mg, and corners with 11 Ca (Ca–As–Ca 97 to 143°) and 4 Mg. Through its 4 As, Mg shares edges with 7 Ca, and corners with 6 Ca and 4 Mg (Mg–As–Mg 112 to 123°).", "The relaxed crystal is itself among the listed phases, one from OQMD.", "No moments survive from a start with parallel spins.", "The band gap is indirect, from Γ to the zone-boundary point k = (0, 1, 0). The least direct gap lies at a point near k = (0, 0.75, 0). Here k is in the reciprocal axes of the conventional cell."]}, "run_times": {"relaxation_and_ground_state": ["The learned potential PET-MAD, first guess at the structure, which DFT may not use (10 atoms): 10 s on 4 vCPUs (AMD EPYC).", "r²SCAN+rVV10 single point, 2 runs (10 atoms): 19 s (48 k-points, spin-polarised) and 23 s (162 k-points) on 4 vCPUs (AMD EPYC).", "r²SCAN+rVV10 relaxation (10 atoms, 48 k-points, 5 steps): 21 s on 4 vCPUs (AMD EPYC).", "r²SCAN+rVV10 single point with band energies (10 atoms, 48 k-points, bands at 67 k-points): 13 s on 16 vCPUs (AMD EPYC).", "r²SCAN+rVV10 single point with band energies, 3 runs (10 atoms, 48 k-points): from 10 s (bands at 8 k-points) to 13 s (bands at 14 k-points) on 4 vCPUs (AMD EPYC), summing to 33 s.", "Together these used 11 vCPU-minutes."]}}